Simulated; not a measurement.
{"formula": "V6GaAl", "space_group": "Pm-3", "property": "altermagnetism and spin splitting", "method": {"name": "r²SCAN", "program": "dft", "known_error": "Its classing of a given order agreed with a second analysis for all 137 antiferromagnets in our tests, so it is as sure as the calculated order and structure."}, "notes": ["The remaining notes are on the crystal's structure and ground state.", "r²SCAN can give a metal moments that are too large, or that the real one lacks, and can choose the wrong order."], "caution": "The crystal's structure or ground state is in some doubt; see the notes after the results.", "values": {"is_altermagnet": false, "largest_spin_moment_within_a_sphere_μB": 1.17}, "structure": {"cell": {"a": 4.827}, "sites": [["V", "6f", 0.2502, 0, 0.5], ["Ga", "1a", 0, 0, 0], ["Al", "1b", 0.5, 0.5, 0.5]], "relaxed_in": "r²SCAN", "starting_structure": "a calculated one from the Materials Project"}, "ground_state": {"method": "r²SCAN", "program": "dft", "energy_above_hull_meV_per_atom": 62, "magnetic_order": "antiferromagnetic"}, "notes_on_the_results": {"notes": ["In the calculated order, spins are opposed in all of the V–V pairs at 2.41 Å and in half at 2.96 Å. The real crystal's pattern can be another.", "It isn't an altermagnet, since an inversion takes one spin's atoms to the other's, which makes the two spins' bands the same at every k-point. None of the orders that were searched is one.", "The remaining notes are on the crystal's structure and ground state.", "In its magnetic order, a distortion strains the crystal by up to 0.9% and shifts atoms by up to 0.06 Å, which is averaged out in the structure that is given."]}}